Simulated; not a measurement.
{"formula": "In6GaSn", "space_group": "P-1", "property": "orbital make-up of the electronic states", "method": {"name": "r²SCAN, with Löwdin's projections of the states", "program": "our DFT code", "known_error": "In our tests on 61 crystals, our DFT code and VASP agreed within 0.05 eV on a centre and 1 point on a share nine times in ten, but another choice of orbitals often changes a share by 10 to 60% of itself, and typically moves a centre by 0.1 eV, or by 0.3 for an early metal's d and 0.7 for a metal's p."}, "notes": ["Our DFT code projects the states on free atoms' orbitals, made orthogonal by Löwdin's method, and our own script averages over energy, so counts and shares are approximate.", "A shell's centre is the mean energy of the middle 80% of its filled states, over all its element's atoms, and its marks are the means around their 10% and 90% points. Its count includes its share of the bonds, so a formally empty shell has one too.", "Energies are from the Fermi level, and states are counted down to −17 eV. A shell may have gaps between its marks, so its centre is a mean and needn't be a level. Weight in a distant band can pull a mark far out, and the centre too.", "Densities of states are of both spins, and are converged to about 5%, except beside narrow peaks and in dips. Those at the Fermi level are averaged over about 0.1 eV, so beside a steep edge they take in its tail.", "The rest of the states lies in shells that aren't named, such as most elements' outer s, or in no orbital, as between the atoms.", "These states are calculated without spin–orbit coupling, which would split In 5p and Sn 5p.", "The remaining notes are on the crystal's structure and ground state.", "r²SCAN puts grey tin, the reference for Sn, about 0.1 eV per atom too far below white tin, the metal (against the real difference in Mehl et al., arXiv:2010.07168). So a metal's formation energy can be about 0.1 eV too high for each Sn atom, as our fit to measured intermetallics also finds, with a wide scatter. That changes its energy above the hull only where elemental Sn is a competing phase."], "values": {"filled_shells": {"In 5s": {"electrons_per_atom": 1.2, "centre_eV": -4.81, "lower_mark_eV": -8.6, "upper_mark_eV": -1.2}, "In 5p": {"electrons_per_atom": 1.7, "centre_eV": -3.54, "lower_mark_eV": -8.2, "upper_mark_eV": -0.5}, "Ga 4s": {"electrons_per_atom": 1.3, "centre_eV": -5.32, "lower_mark_eV": -8.7, "upper_mark_eV": -1.4}, "Ga 4p": {"electrons_per_atom": 1.8, "centre_eV": -3.25, "lower_mark_eV": -7.6, "upper_mark_eV": -0.5}, "Sn 5s": {"electrons_per_atom": 1.5, "centre_eV": -6.64, "lower_mark_eV": -9.4, "upper_mark_eV": -2.1}, "Sn 5p": {"electrons_per_atom": 2.4, "centre_eV": -2.81, "lower_mark_eV": -6.9, "upper_mark_eV": -0.5}}, "states_at_the_fermi_level_per_eV_per_atom": 0.42, "mean_states_per_eV_per_atom_in_ranges_from_the_fermi_level": {"−1.5 to 0 eV": 0.46, "−0.3 to 0 eV": 0.45, "0 to 0.3 eV": 0.42, "0 to 1.5 eV": 0.45}, "shares_at_the_fermi_level_percent": {"In 5p": 52, "In 5s": 19, "Sn 5p": 13, "Ga 4p": 10, "Ga 4s": 3, "Sn 5s": 2, "the rest": 2}, "states_at_the_fermi_level_per_eV_per_atom_of_its_element": {"In 5s": 0.1, "In 5p": 0.29, "Ga 4s": 0.086, "Ga 4p": 0.34, "Sn 5s": 0.072, "Sn 5p": 0.43}}, "structure": {"cell": {"a": 4.433, "b": 5.45, "c": 8.804, "alpha": 98.77, "beta": 93.87, "gamma": 98.04}, "sites": [["In", "2i", 0.2391, 0.506, 0.8808], ["In", "2i", 0.2547, 0.4972, 0.3729], ["In", "2i", 0.5015, 1.0076, 0.7669], ["Ga", "1a", 0, 0, 0], ["Sn", "1b", 0, 0, 0.5]], "relaxed_in": "r²SCAN", "starting_structure": "a calculated one from the Alexandria database"}, "ground_state": {"method": "r²SCAN", "program": "our DFT code", "energy_above_hull_meV_per_atom": 57, "magnetic_order": "none"}, "notes_on_the_results": {"notes": ["Within 1.5 eV of the Fermi level the density of states, per eV and atom and averaged over about 0.1 eV, is highest (0.50) at −0.75 eV. Within 1.5 eV of the Fermi level it is lowest (0.40) at +0.30 eV."]}, "run_times": {"this_property": ["Our DFT code, r²SCAN single point with density of states (8 atoms, 224 k-points, 1,560-point k-mesh for the density of states): 51 s on 16 vCPUs (AMD EPYC)."]}}